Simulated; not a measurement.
{"formula": "K4Ba3PaO8", "space_group": "C2/m", "property": "magnetic ground state among collinear orders", "method": {"name": "r²SCAN", "program": "dft", "known_error": "On insulators without a U in our tests, it told rightly whether a magnet has a net moment or is an antiferromagnet in 124 of 135, missed measured ordered moments by 0.4 μB on average, and gave an order to 9 of 22 that really have none. Its competing phases and elements may have used any of our builds. Put on one zero, their energies agreed within 0.13 meV per atom in nine of ten, but about one magnetic run in fifty ended in another state."}, "notes": ["The moments are spins alone, and a site's is that within a sphere whose radius is about 0.4 of its atom's shortest bond.", "A label such as Ba1 counts that element's sites, in the structure's order.", "The values with spin–orbit coupling rest on a further run, with no atom moved and the spins started along c. All the others leave it out.", "Few compounds of Pa have been made, so a missing competing phase is likelier than usual.", "The ground state's two gaps alone don't show whether spin–orbit coupling has inverted the bands.", "Where the moments lie on non-metals, the gap in r²SCAN can be far narrower than a hybrid functional's.", "With spin–orbit coupling a gap in r²SCAN is usually too narrow, unless the bands are inverted, so it needn't be nearer the real one than the gap without."], "caution": "Some of these results are doubtful; see the notes after them.", "structure": {"cell": {"a": 13.083, "b": 7.758, "c": 7.663, "beta": 125.65}, "sites": [["K", "2a", 0, 0, 0], ["K", "2b", 0, 0.5, 0], ["K", "4f", 0.25, 0.25, 0.5], ["Ba", "2c", 0, 0, 0.5], ["Ba", "4e", 0.25, 0.25, 0], ["Pa", "2d", 0, 0.5, 0.5], ["O", "4i", 0.2293, 0, 0.7407], ["O", "4i", 0.2909, 0, 0.2773], ["O", "8j", 0.0051, 0.2923, 0.7059]], "relaxed_in": "r²SCAN", "starting_structure": "a calculated one from the Alexandria database"}, "values": {"magnetic_order": "ferromagnetic", "kind_of_order_is_decided_in_this_method": false, "net_moment_μB_per_formula_unit": 1.0, "magnetisation_T": 0.037, "site_moments_μB": {"Ba1": 0.06, "O1": 0.45}, "with_spin_orbit": {"sizes_of_spin_moments_μB": {"O": {"from": 0.0, "to": 0.45}}, "net_spin_moment_μB_per_formula_unit": 0.99}, "without_it_on_the_same_k_points": {"sizes_of_spin_moments_μB": {"O": {"from": 0.0, "to": 0.45}}, "net_spin_moment_μB_per_formula_unit": 1.0}, "list_of_orders_from_another_structure_or_filling": [{"order": "spins opposed in 2/3 of the O–O pairs at 5.18 Å and 2/3 at 5.66 Å", "energy_meV_per_magnetic_atom": -24}, {"order": "spins opposed in 2/3 of the O–O pairs at 5.18 Å and 1/3 at 5.66 Å", "energy_meV_per_magnetic_atom": -23}, {"order": "spins opposed in 1/3 of the O–O pairs at 5.18 Å and 1/3 at 5.66 Å", "energy_meV_per_magnetic_atom": -14.9}, {"order": "spins opposed in 1/3 of the O–O pairs at 5.18 Å and 2/3 at 5.66 Å", "energy_meV_per_magnetic_atom": -11.3}, {"order": "parallel spins", "energy_meV_per_magnetic_atom": 0}]}, "ground_state": {"method": "r²SCAN", "program": "dft", "energy_above_hull_meV_per_atom": 69}, "notes_on_the_results": {"notes": ["By their coarse meshes of k-points, the list's energies can be several meV off.", "The crystal's relaxation began in space group R-3m with 16 atoms in the primitive cell, and didn't keep that symmetry.", "The magnetic order is undecided, since the lowest states are too close to rank with confidence. One of them has opposed spins and no net moment, and the values are for another.", "This is the lowest state found from nine collinear starts. The list's distances and energies, per magnetic atom, are from rougher runs with fewer k-points, on the structure to which parallel spins first relaxed. With the two compared states relaxed and with the full k-points, the best other state lies 0.7 meV per magnetic atom higher. The gap depends on the order: in r²SCAN and on the same k-points, another state, with opposed spins and no net moment, has a gap that is 0.07 eV wider. The list leaves out further states, from +4.1 up. In the list, the states at −14.9, −11.3 and 0 are metals. The atoms that count as magnetic here are 1/4 of the O.", "Parallel spins gain 89 meV per magnetic atom by a distortion that changes the crystal's symmetry, to which an opposed order led, and the comparison allows for that.", "The list is from before parallel spins gained 89 meV per magnetic atom, so its differences hold much of that gain, and aren't couplings of the spins."]}}